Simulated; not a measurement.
{"material": "amorphous Si₂₁S₅₈Se₂₁", "family": "infrared chalcogenide glasses", "design": {"base": "S", "second": "Si", "second_percent": 21, "third": "Se", "third_percent": 21, "fourth": null, "fourth_percent": 0}, "nominal_atomic_percent": {"S": 58.0, "Se": 21.0, "Si": 21.0}, "method": "One cell of this glass, which learned potentials quenched from the melt and DFT then relaxed. One cell's values scatter about the glass's. The melts were cooled under a load, which was chosen to bring six trial glasses near their measured densities. So fast a quench leaves more disorder than a real glass has, and the composition may really crystallise or unmix. VASP then calculated the cells in r²SCAN+rVV10 at one k-point, without spin. A learned potential proposes how the ions follow a strain or a field, and directions in which it slides are pinned. That can leave one cell's modulus a fifth too high. The moduli are Voigt's averages, an upper bound. Neighbours are counted within 0.4 Å of the sum of their covalent radii but not across four-membered rings, and their means are over the atoms. The mean bond length averages each kind of bond's median. The formation energy is from the elements' crystals and molecules, with no correction. The electrons' responses are plain r²SCAN's. The spectrum is of independent electrons on a finer mesh, with the empty bands raised by HSE06's shift. Tauc's line is fitted where α is 100,000 to 400,000 per cm. The index is at 1550 nm, from that spectrum alone. The index leaves out the defects' absorption, below the Tauc gap or under 0.25 eV in r²SCAN. A nearly gapless cell's index can be a fifth from the others'.", "check_against_measurements": {"summary": "Against measurements on chalcogenide films and glasses, this method's mean error, and its root-mean-square error in a change, were: density 3% low and 4% (32 cases, and 1 with no value); Young's modulus 14% low and 20% (32 cases); index 7% high and 11% (18 cases); dielectric constant κ 4% high and 24% (8 cases, and 2 with no value); Tauc gap 22% low and 29% (27 cases). Over amorphous materials of all sorts, they were 1% high and 2% for 50 bond lengths, and 1% high and 13% for 53 coordination numbers. Between like materials the Tauc gap did no better than predicting no change. There were too few cases to judge dielectric constant κ. No formation energy or thermal conductivity was compared.", "properties": {"density": {"bar": "met", "least_change_taken_as_resolved": "10%"}, "Young's modulus": {"bar": "missed, with an error in a change of 20%, against a bar of 13% and 44% for predicting no change", "least_change_taken_as_resolved": "22%"}, "refractive index": {"bar": "missed, with an error in a change of 11%, against a bar of 3.5% and 22% for predicting no change", "least_change_taken_as_resolved": "13%"}, "mean bond length": {"bar": "missed, with an error in a change of 2.7% among films, against a bar of 2% and 22% for predicting no change", "least_change_taken_as_resolved": "4%"}, "mean coordination number": {"bar": "missed, with an error in a change of 13% (15% among films), against a bar of 10% and 69% for predicting no change", "least_change_taken_as_resolved": "17%"}}, "failed": {"Tauc gap, between like materials": "an error in a change of 29%, against a bar of 9% and 24% for predicting no change"}}, "atoms_in_the_cell": {"S": 58, "Se": 21, "Si": 21}, "density_g_per_cm3": 2.457, "mean_coordination": 2.42, "mean_bond_length_angstrom": 2.167, "formation_energy_ev_per_atom": -0.359, "static_dielectric_constant": 5.018, "refractive_index": 2.004, "tauc_gap_ev": 2.204, "electronic_dielectric_constant": 4.167, "hse06_gap_between_levels_at_gamma_ev": 2.691, "failures": ["It gave no elastic constants. They came out unstable, which this method's noise can cause."], "structure_from_the_learned_potential": {"cubic_cell_side_angstrom": 14.048, "positions_angstrom": {"S": [[11.877, 2.272, 11.826], [10.664, 9.543, 12.442], [3.859, 13.981, 2.691], [6.648, 9.061, 2.904], [7.074, 12.656, 2.498], [4.493, 3.147, 3.843], [4.058, 3.19, 0.628], [6.431, 7.356, 10.483], [12.862, 5.651, 6.276], [7.303, 1.922, 1.777], [0.831, 9.719, 10.566], [7.357, 4.894, 3.678], [13.273, 5.026, 10.078], [5.892, 6.077, 9.054], [8.689, 12.81, 12.46], [1.342, 8.059, 5.981], [3.883, 11.532, 10.866], [1.555, 7.391, 14.044], [2.204, 1.651, 7.102], [13.534, 3.173, 3.207], [13.065, 12.464, 7.273], [2.825, 8.586, 12.908], [9.762, 6.661, 4.583], [2.067, 5.312, 4.431], [2.363, 11.29, 7.741], [7.042, 1.614, 5.141], [4.87, 7.405, 5.549], [2.154, 4.499, 9.01], [5.059, 3.627, 7.242], [9.805, 10.779, 1.264], [10.45, 4.376, 1.832], [0.423, 0.133, 4.379], [12.95, 4.785, 13.554], [13.18, 6.906, 3.317], [5.629, 6.273, 0.461], [2.44, 11.962, 0.154], [10.712, 13.116, 12.767], [10.308, 3.084, 4.786], [13.15, 11.538, 0.162], [11.934, 9.01, 5.639], [0.842, 13.154, 10.201], [3.701, 9.736, 8.033], [10.61, 10.156, 8.503], [11.824, 6.35, 12.709], [9.017, 7.35, 0.802], [4.884, 10.992, 4.852], [6.625, 3.262, 12.702], [13.764, 8.238, 13.966], [7.953, 2.317, 9.789], [7.886, 8.287, 7.478], [3.729, 5.306, 11.865], [3.136, 8.452, 3.018], [10.438, 13.563, 5.499], [2.288, 8.297, 10.964], [1.226, 2.684, 12.002], [11.802, 0.045, 6.879], [0.866, 0.741, 0.994], [4.004, 2.076, 10.22]], "Se": [[0.83, 12.178, 3.459], [13.493, 9.797, 1.495], [11.194, 5.571, 10.747], [8.921, 2.425, 7.801], [11.033, 3.2, 8.44], [8.446, 12.672, 10.265], [12.174, 8.767, 7.843], [8.585, 10.718, 5.134], [11.46, 0.75, 2.123], [6.946, 0.373, 9.795], [11.932, 1.468, 9.764], [7.982, 6.187, 11.662], [7.03, 9.44, 13.121], [7.728, 6.137, 7.709], [3.888, 0.373, 6.391], [5.231, 10.799, 9.207], [12.985, 12.214, 9.456], [8.58, 12.691, 6.414], [4.293, 10.933, 0.861], [5.513, 13.997, 13.495], [8.921, 9.032, 9.327]], "Si": [[11.807, 6.999, 4.96], [5.069, 2.188, 5.671], [7.308, 7.212, 13.57], [6.578, 2.912, 3.504], [2.053, 13.218, 1.82], [11.431, 2.853, 2.969], [2.757, 3.669, 10.891], [13.652, 1.106, 2.672], [0.354, 6.422, 5.022], [3.394, 2.898, 8.341], [6.755, 11.008, 3.816], [11.127, 11.237, 13.68], [9.154, 9.288, 13.945], [9.48, 4.721, 3.707], [5.051, 4.545, 13.351], [5.224, 12.924, 1.451], [13.433, 3.721, 11.759], [2.904, 7.257, 4.775], [4.887, 8.987, 4.092], [5.83, 2.05, 0.224], [1.988, 11.397, 9.854]]}}, "structure_relaxed_by_dft": {"cubic_cell_side_angstrom": 14.055, "positions_angstrom": {"S": [[11.803, 2.347, 11.862], [10.601, 9.565, 12.369], [3.86, 13.94, 2.726], [6.733, 9.02, 3.0], [7.1, 12.597, 2.44], [4.488, 3.123, 3.913], [4.05, 3.201, 0.676], [6.292, 7.447, 10.438], [12.85, 5.619, 6.203], [7.256, 1.868, 1.817], [0.938, 9.547, 10.344], [7.339, 4.875, 3.695], [13.269, 5.092, 10.11], [5.726, 6.19, 9.005], [8.685, 12.864, 12.566], [1.317, 8.041, 5.994], [3.856, 11.591, 10.763], [1.905, 7.56, 0.009], [2.248, 1.586, 7.167], [13.535, 3.197, 3.199], [13.066, 12.34, 7.337], [3.014, 8.723, 12.756], [9.741, 6.663, 4.588], [2.053, 5.384, 4.308], [2.339, 11.351, 7.638], [7.066, 1.587, 5.161], [4.848, 7.391, 5.57], [2.17, 4.467, 9.008], [5.127, 3.539, 7.33], [9.897, 10.661, 1.274], [10.441, 4.379, 1.838], [0.459, 0.167, 4.387], [12.975, 4.857, 13.592], [13.148, 6.974, 3.291], [5.564, 6.305, 0.474], [2.433, 11.985, 0.143], [10.704, 13.118, 12.856], [10.295, 3.09, 4.788], [13.201, 11.487, 0.048], [11.969, 9.005, 5.667], [0.761, 13.037, 10.268], [3.652, 9.787, 7.951], [10.469, 10.146, 8.434], [11.934, 6.48, 12.75], [8.991, 7.284, 0.704], [5.022, 11.004, 4.935], [6.617, 3.31, 12.751], [14.038, 8.187, 0.01], [7.96, 2.278, 9.813], [7.717, 8.313, 7.352], [3.693, 5.297, 11.895], [3.167, 8.595, 3.083], [10.568, 13.656, 5.551], [2.48, 8.266, 10.853], [1.155, 2.68, 11.975], [11.923, 0.009, 6.963], [0.887, 0.76, 1.003], [3.999, 2.067, 10.309]], "Se": [[0.79, 12.204, 3.474], [13.59, 9.813, 1.462], [11.227, 5.729, 10.831], [8.953, 2.402, 7.83], [11.089, 3.137, 8.466], [8.403, 12.628, 10.371], [12.015, 8.699, 7.869], [8.711, 10.787, 5.129], [11.48, 0.752, 2.149], [6.955, 0.344, 9.819], [11.932, 1.429, 9.85], [7.818, 6.227, 11.598], [7.005, 9.474, 13.163], [7.58, 6.174, 7.676], [3.927, 0.318, 6.421], [5.214, 10.759, 9.158], [12.95, 12.055, 9.51], [8.702, 12.743, 6.428], [4.292, 10.946, 0.809], [5.503, 14.033, 13.517], [8.682, 9.106, 9.207]], "Si": [[11.792, 7.005, 4.941], [5.095, 2.146, 5.72], [7.228, 7.223, 13.554], [6.566, 2.892, 3.541], [2.045, 13.219, 1.835], [11.431, 2.868, 2.978], [2.72, 3.659, 10.914], [13.678, 1.132, 2.68], [0.335, 6.442, 4.971], [3.424, 2.849, 8.405], [6.84, 11.0, 3.831], [11.143, 11.182, 13.667], [9.154, 9.249, 13.923], [9.466, 4.72, 3.707], [5.01, 4.556, 13.387], [5.223, 12.921, 1.452], [13.389, 3.77, 11.787], [2.889, 7.306, 4.765], [4.948, 9.004, 4.159], [5.821, 2.08, 0.249], [1.972, 11.357, 9.761]]}}, "run_times": ["melt and quench on a learned NEP in LAMMPS, and an anneal on PET-MAD-S 1.6, 6 runs (100 atoms): 685 to 1,274 s each on 4 vCPUs (AMD EPYC, Intel Xeon).", "r²SCAN+rVV10 relaxation in VASP, 6 runs (100 atoms): 217 to 918 s each on 16 vCPUs (AMD EPYC, Intel Xeon).", "r²SCAN response to a field in VASP, 4 runs (100 atoms): 801 to 1,768 s each on 16 vCPUs (AMD EPYC, Intel Xeon).", "r²SCAN+rVV10 force constants in VASP, 4 runs (100 atoms): 435 to 856 s each on 16 vCPUs (AMD EPYC, Intel Xeon).", "r²SCAN+rVV10 elastic constants in VASP, 5 runs (100 atoms): 698 to 1,050 s each on 16 vCPUs (AMD EPYC, Intel Xeon).", "HSE06 levels in VASP, 4 runs (100 atoms): 144 to 190 s each on 16 vCPUs (AMD EPYC, Intel Xeon).", "r²SCAN optical spectrum in VASP, 4 runs (100 atoms): 377 to 925 s each on 16 vCPUs (AMD EPYC, Intel Xeon).", "r²SCAN+rVV10 elastic constants in VASP, with no result: 759 s on 16 vCPUs (Intel Xeon)."]}